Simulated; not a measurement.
{"formula": "CaPdZn11", "space_group": "C2/m", "property": "Bader charges", "method": {"name": "r²SCAN, with Bader's analysis of the density", "program": "our DFT code", "known_error": "In our tests on over 100 crystals, our DFT code's and VASP's mean charges of an element differed by 0.01 e in the median, and by about 0.3 e at most, in perchlorates, where our DFT code's match a calculation with all the electrons."}, "notes": ["Sites are numbered by element in the order of the structure's list, and are given only where an element's atoms differ by 0.05 e or more.", "A Bader charge is not an oxidation state: in a salt it's usually smaller, and in an alloy it also counts how the atoms share the space.", "Our own script averages the atoms' charges, and gives any maximum of the density on a bond between two like atoms of a non-metal or metalloid to those atoms.", "Electrons between the atoms, as in an electride, count as an atom's unless the density has a maximum there."], "values": {"mean_charges_e": {"Ca": 1.37, "Pd": -0.83, "Zn": -0.05}, "charges_of_unlike_sites_e": {"Zn1": 0.03, "Zn2": -0.16, "Zn3": -0.08, "Zn4": 0.02}, "mean_basin_volumes_Å3": {"Ca": 13.6, "Pd": 18.9, "Zn": 15.3}}, "structure": {"cell": {"a": 5.12, "b": 12.63, "c": 6.686, "beta": 111.64}, "sites": [["Ca", "2a", 0, 0, 0], ["Pd", "2c", 0, 0, 0.5], ["Zn", "2d", 0, 0.5, 0.5], ["Zn", "4e", 0.25, 0.25, 0], ["Zn", "8j", 0.1079, 0.3884, 0.2197], ["Zn", "8j", 0.1666, 0.176, 0.356]], "relaxed_in": "r²SCAN", "starting_structure": "a calculated one from the Alexandria database"}, "ground_state": {"method": "r²SCAN", "program": "our DFT code", "energy_above_hull_meV_per_atom": 38, "magnetic_order": "none"}, "run_times": {"this_property": ["Our DFT code, r²SCAN single point with Bader charges (13 atoms, 450 k-points): 21 s on 16 vCPUs (AMD EPYC)."]}}